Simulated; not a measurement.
{"fragment": "Rh(CH2CHCH2)2", "formula": "RhC6H10", "face": "RhAl(110)", "about": "Part of a network of reactions for the thermal atomic layer deposition of RhAl on itself. The slab was cut from the crystal at rev-vdW-DF2's lattice (a = 2.990 Å), and is 6.4 Å thick, with its lowest 50% of atoms held and Al and Rh outermost. In rev-vdW-DF2 it had the lowest surface energy of 8 endings of 5 low-index faces that aren't polar, each in its smallest cell, at chemical potentials midway between those of the film's equilibria with its two neighbouring solids. In rev-vdW-DF2's tests of this slab with Cl, CO and an adatom, a finer k-mesh than the energies' moved an energy of adsorption by up to 0.04 eV (2.3%), a wider cell (where the site was the same) by 0.009 eV (0.5%), and more held layers by 0.06 eV (3.7%), where the percentages are of those energies' mean size.", "method": "Plane-wave PAW DFT. rev-vdW-DF2 made the structures and vibrations, from starts that learned potentials proposed, and r²SCAN+rVV10, optB88-vdW and RPBE are single points on those structures. optB88-vdW is close kin to rev-vdW-DF2, so their agreement shows little, and RPBE has no dispersion, so it binds large fragments too weakly. A star marks what is adsorbed. Each fragment is alone in its cell on a clean face, where a film that grows is crowded and rough. Energies are electronic, with no zero-point energy unless they say so. The slab is Al32Rh32, with its lowest 32 atoms held, in a cell of 1.01 nm² by 25 Å, with a dipole correction. Its k-mesh is 2×2 shifted for structures and 3×3 for energies, which are extrapolated from a Gaussian smearing of 0.2 eV. Each energy had a search for lower electronic states. rev-vdW-DF2's also tested for a magnet, and the other methods have spin only where it found one. Free molecules and solids were relaxed in rev-vdW-DF2 too, in cells and meshes of their own, and each method has one cutoff for them and the slab. Atoms count as bonded within 1.22 times the sum of their covalent radii plus 0.1 Å, and hollows of different stacking aren't told apart. Wavenumbers are with the slab held still, so by the reduced mass the stretch of a bond to one of its atoms is too low, by up to about half where that atom is much the lighter.", "search": "The learned potential PET-MAD relaxed 112 starts, which were made by docking it at random sites. It then tried 96 changes to the lowest. Another learned potential relaxed 144 more starts. DFT relaxed 5 of the proposed structures.", "known_errors": ["Against 9 binding energies of H, O and small molecules on Ru, Rh and Ir, derived from measurements, the mean absolute error was 0.33 eV (29% of the mean size) in rev-vdW-DF2, 0.49 (43%) in r²SCAN+rVV10, 0.33 (29%) in optB88-vdW and 0.29 (25%) in RPBE. In rev-vdW-DF2, all of them were too strong. RPBE's error is mostly that of NH₃ and two alkanes, which it binds too weakly or not at all. In rev-vdW-DF2, 7 differences between them of over 0.2 eV (0.61 on average) were 25% off, and 100% had the right sign. So rev-vdW-DF2 missed our pass mark (0.2 eV and 25%, with differences under 50% off and 85% right in sign). Trends between faces are barely tested. No measured case had a halogen, a precursor or a large ligand, or was on Mo or a compound.", "In all 26 whole reactions that were checked against tabulated enthalpies (of metal halides, carbonyls and RuO₄), all four methods put the way from the gaseous precursor to the film too far uphill, by a mean 1.6 to 1.9 eV a molecule (47% to 57% of the mean size). Their spread doesn't show this error, and how it's shared among the steps is unknown.", "A random 75 early fragments were searched again, about three times as hard and from another seed. In rev-vdW-DF2 that found a state over 0.1 eV lower (3% of a mean formation energy) in 6 of them, by at most 0.8 eV. The larger ones among them had had about 50 to 65 starts on PET-MAD, where later ones have 112."], "first_starts_that_became_something_else_on_PET-MAD": {"RhH(CH2CHCH2)(CH2CHCH)*": 2}, "formation_energy_eV": {"reaction": "Rh(solid) + 6 CH4(g) → Rh(CH2CHCH2)2* + 7 H2(g)", "rev-vdW-DF2": 5.02, "r²SCAN+rVV10": 5.4, "optB88-vdW": 5.08, "RPBE": 7.12, "range": "2.10 eV, 37% of their mean size (0.38 eV without RPBE)", "signs": "agree"}, "in_rev-vdW-DF2": {"bonded": "Rh to 2 Al and 2 Rh; C to 1 Rh (×4)", "bonds_to_the_slab_Å": {"Rh1–Al(s)": [2.39, 2.42], "Rh1–Rh(s)": [2.72, 2.84], "C2–Rh(s)": [2.2], "C5–Rh(s)": [2.33], "C7–Rh(s)": [2.22], "C15–Rh(s)": [2.2]}, "own_bonds_Å": {"Rh1–C2": 2.29, "Rh1–H3": 1.8, "C2–H3": 1.18, "C2–C5": 1.48, "C5–C7": 1.42, "Rh1–C10": 2.15, "Rh1–C13": 2.22, "C10–C13": 1.41, "C13–C15": 1.47}, "bader_charge_e": -1.26, "bader_charges_e": {"Rh1": -0.62, "C2": -0.19, "C5": -0.12, "C7": -0.13, "C10": -0.12, "C13": -0.07, "C15": -0.17}, "work_function_eV": {"clean": 5.05, "with_it": 4.12}, "d_band_centre_of_the_bonded_atoms_when_clean_eV": -1.61, "largest_move_of_a_slab_atom_Å": 0.19, "wavenumbers_cm-1": "62 86 106 112 141 168 169 180 243 293 342 383 385 414 439 476 495 683 688 724 743 880 886 901 903 920 937 961 1002 1068 1100 1181 1185 1207 1211 1343 1353 1403 1446 1470 1472 2205 2859 2954 2970 3001 3008 3009 3016 3091 3099", "poses_and_their_eV_above_it_on_the_structures_mesh": [["Rh to 2 Al and 2 Rh; C to 1 Rh (×4)", 0.0], ["Rh to 2 Al and 2 Rh; C to 1 Rh (×2)", 0.14], ["Rh to 2 Al and 2 Rh; C to 1 Rh (×3)", 0.3], ["Rh to 2 Al and 2 Rh; C to 1 Rh (×2)", 0.44]], "structure_Å": "Rh1 0.00 0.00 1.73; C2 -1.44 1.75 2.07; H3 -0.81 1.15 2.86; H4 -2.45 1.68 2.49; C5 -0.93 3.14 2.06; H6 -1.68 3.91 2.29; C7 0.43 3.51 2.17; H8 1.15 2.72 2.43; H9 0.68 4.50 2.55; C10 1.08 -0.47 3.53; H11 1.93 0.21 3.65; H12 0.37 -0.48 4.36; C13 1.21 -1.60 2.70; H14 0.49 -2.42 2.80; C15 2.44 -1.92 1.97; H16 2.72 -2.98 2.11; H17 3.29 -1.31 2.29; Al(s) 1.02 1.19 -0.07; Al(s) -0.89 -1.35 -0.07; Rh(s) 1.78 -1.32 -0.04; Rh(s) -1.65 1.23 -0.05; Rh(s) 0.02 3.65 -0.01"}, "run_times": ["a search for a fragment's poses with the learned potential PET-MAD (81 atoms): 672 s on 16 vCPUs (Intel Xeon).", "relaxations with a learned potential, and not DFT (81 atoms): 31 s on one shared H100.", "rev-vdW-DF2 relaxation of a slab, 6 runs (64 to 81 atoms): 21 to 327 s each on 16 vCPUs (AMD EPYC, Intel Xeon).", "rev-vdW-DF2 single point on a slab, with a search for lower electronic states, 3 runs (64 to 81 atoms): 12 to 177 s each on 16 vCPUs (AMD EPYC).", "r²SCAN+rVV10 single point on a slab, with a search for lower electronic states, 2 runs (64 to 81 atoms): 72 to 204 s each on 16 vCPUs (AMD EPYC).", "optB88-vdW single point on a slab, with a search for lower electronic states, 2 runs (64 to 81 atoms): 21 to 53 s each on 16 vCPUs (AMD EPYC, Intel Xeon).", "RPBE single point on a slab, with a search for lower electronic states, 2 runs (64 to 81 atoms): 18 to 27 s each on 16 vCPUs (AMD EPYC).", "rev-vdW-DF2 force constants of an adsorbate by finite differences in the DFT code, 3 runs (81 atoms): 462 to 1,148 s each on 16 vCPUs (Intel Xeon)."]}